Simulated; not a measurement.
{"material": "amorphous Si₀.₈Nd₀.₂O₁.₉ on 4H-SiC", "family": "amorphous insulators on GaN and silicon carbide", "design": {"channel": "4H-SiC", "host": "Si", "guest": "Nd", "share": 0.2, "nitrogen": 0}, "what": "one periodic stack of amorphous Si₀.₈Nd₀.₂O₁.₉ and 4H-SiC(0001), with two interfaces", "formula": "Nd8C120H24O88Si152", "method": "Quenched from the melt with the learned potential PET-MAD, and partly relaxed in r²SCAN (our DFT code) with the channel's inner planes held. The barriers use this stack's line-up, HSE06 edges for the channel, and dielectric-dependent PBE0 edges for the vibrating glass. The channel is two mirrored halves, whose backs are capped with hydrogen and face each other across a gap.", "check_against_measurements": {"summary": "Barriers for holes were compared with 18 photoemission values from three groups, mostly of simple oxides on GaN. A change of insulator within one group's values was 0.63 eV off, against 1.03 eV for predicting no change, but among the metal oxides alone it was hardly better than predicting no change. Barriers for electrons failed the same check (1.6 eV off, no better than no change), and oxynitrides, the interface's own dipole and the other properties are unchecked.", "properties": {"barrier for holes": {"bar": "missed, with an error in a change of 0.63 eV, where 0.5 was allowed and predicting no change gives 1.03", "least_change_taken_as_resolved": "0.65 eV"}}, "failed": {"barrier for electrons": "an error in a change of 1.63 eV, against a bar of 0.50 and 1.60 for predicting no change"}}, "known_limit": "Against 12 measured cases on GaN and SiC, ten of this method's conduction edges were within about 0.8 eV, as often high as low. MgO's was about 3 eV too low, and that of an oxide of Al and Ti 1.5 eV too high. So a change in the barrier for electrons between insulators was no better than predicting none. Where our DFT code holds a lanthanide's 4f shell in the core, it uses pslibrary's PAW files with an added f projector. That projector was set by agreement with VASP, so a repeat in VASP isn't wholly independent.", "caveats": ["The learned potential treated Nd as La. DFT has Nd with its 4f shell in the core, so the edges leave out any 4f levels.", "By our own rule, a cell is partly crystallised if its cations' strongest Bragg peak is over half a perfect crystal's. Glassy ones have 0.15 to 0.4 of it, and some lie between.", "The hybrid's gaps of these glasses can miss those of real films by about 2 eV either way. Silica's is 9.9 eV against a measured 8.9 (Afanas'ev and Stesmans, 2000), and MgO's barriers on GaN are 2.3 eV for holes and 0.1 for electrons, against a measured 1.2 and 2.8 (Supardan and colleagues, 2019)."], "against_photoemission": "This very pair wasn't compared. In the check's SiO₂ on 4H-SiC, the insulator's conduction edge over the channel's valence edge is 0.13 eV above one group's measured value, and the barrier for holes is 0.88 eV above one group's measured value. This design may miss by another amount.", "quench_ps": 13.8, "partly_crystallised": false, "strongest_bragg_peak_of_the_cations": 0.179, "barriers_ev": {"electrons": 2.502, "holes": 2.303}, "r2scan_gap_at_one_k_point_ev": 2.118, "largest_force_left_ev_angstrom": 0.106, "structure_from_learned_potential": {"lattice_angstrom": [[9.228, 5.328, 0.0], [-9.228, 5.328, 0.0], [0.0, 0.0, 48.059]], "sites_fractional": [["Si", 0.0011, 0.5101, 0.5698], ["Si", 0.1738, 0.8358, 0.5695], ["Si", 0.9988, 0.9971, 0.5714], ["Si", 0.1689, 0.3404, 0.5694], ["Si", 0.3356, 0.665, 0.5704], ["Si", 0.3277, 0.1672, 0.5712], ["Si", 0.4965, 0.4974, 0.5689], ["Si", 0.6646, 0.8368, 0.5691], ["Si", 0.5031, 0.0146, 0.5721], ["Si", 0.6697, 0.3365, 0.5695], ["Si", 0.8294, 0.6695, 0.5684], ["Si", 0.8403, 0.1726, 0.5712], ["C", 0.1705, 0.6686, 0.5569], ["C", 0.3347, 0.0045, 0.5574], ["C", 0.1616, 0.1676, 0.558], ["C", 0.3346, 0.502, 0.5555], ["C", 0.4979, 0.84, 0.5588], ["C", 0.4995, 0.332, 0.5574], ["C", 0.6629, 0.668, 0.5565], ["C", 0.8351, 0.0018, 0.5578], ["C", 0.6716, 0.1704, 0.5574], ["C", 0.8333, 0.5044, 0.5569], ["C", 0.0029, 0.8341, 0.5574], ["C", 0.002, 0.3418, 0.5575], ["Si", 0.1675, 0.6666, 0.5176], ["Si", 0.3339, 0.0009, 0.518], ["Si", 0.1653, 0.1664, 0.5182], ["Si", 0.3334, 0.5003, 0.5171], ["Si", 0.4992, 0.835, 0.5184], ["Si", 0.4995, 0.3325, 0.5179], ["Si", 0.6656, 0.6668, 0.5174], ["Si", 0.8341, 0.0007, 0.5181], ["Si", 0.6673, 0.1668, 0.5181], ["Si", 0.8333, 0.5004, 0.5175], ["Si", 0.0009, 0.834, 0.5178], ["Si", 0.0002, 0.335, 0.518], ["C", 0.1667, 0.5, 0.5048], ["C", 0.3333, 0.8333, 0.5048], ["C", 0.1667, 1.0, 0.5048], ["C", 0.3333, 0.3333, 0.5048], ["C", 0.5, 0.6667, 0.5048], ["C", 0.5, 0.1667, 0.5048], ["C", 0.6667, 0.5, 0.5048], ["C", 0.8333, 0.8333, 0.5048], ["C", 0.6667, 1.0, 0.5048], ["C", 0.8333, 0.3333, 0.5048], ["C", 0.0, 0.6667, 0.5048], ["C", 0.0, 0.1667, 0.5048], ["Si", 0.1667, 0.5, 0.4654], ["Si", 0.3333, 0.8333, 0.4654], ["Si", 0.1667, 1.0, 0.4654], ["Si", 0.3333, 0.3333, 0.4654], ["Si", 0.5, 0.6667, 0.4654], ["Si", 0.5, 0.1667, 0.4654], ["Si", 0.6667, 0.5, 0.4654], ["Si", 0.8333, 0.8333, 0.4654], ["Si", 0.6667, 1.0, 0.4654], ["Si", 0.8333, 0.3333, 0.4654], ["Si", 0.0, 0.6667, 0.4654], ["Si", 0.0, 0.1667, 0.4654], ["C", 0.1667, 0.6667, 0.4523], ["C", 0.3333, 0.0, 0.4523], ["C", 0.1667, 0.1667, 0.4523], ["C", 0.3333, 0.5, 0.4523], ["C", 0.5, 0.8333, 0.4523], ["C", 0.5, 0.3333, 0.4523], ["C", 0.6667, 0.6667, 0.4523], ["C", 0.8333, 0.0, 0.4523], ["C", 0.6667, 0.1667, 0.4523], ["C", 0.8333, 0.5, 0.4523], ["C", 0.0, 0.8333, 0.4523], ["C", 0.0, 0.3333, 0.4523], ["Si", 0.1667, 0.6667, 0.413], ["Si", 0.3333, 0.0, 0.413], ["Si", 0.1667, 0.1667, 0.413], ["Si", 0.3333, 0.5, 0.413], ["Si", 0.5, 0.8333, 0.413], ["Si", 0.5, 0.3333, 0.413], ["Si", 0.6667, 0.6667, 0.413], ["Si", 0.8333, 0.0, 0.413], ["Si", 0.6667, 0.1667, 0.413], ["Si", 0.8333, 0.5, 0.413], ["Si", 0.0, 0.8333, 0.413], ["Si", 0.0, 0.3333, 0.413], ["C", 1.0, 0.5, 0.4001], ["C", 0.1667, 0.8333, 0.4001], ["C", 0.0, 0.0, 0.4001], ["C", 0.1667, 0.3333, 0.4001], ["C", 0.3333, 0.6667, 0.4001], ["C", 0.3333, 0.1667, 0.4001], ["C", 0.5, 0.5, 0.4001], ["C", 0.6667, 0.8333, 0.4001], ["C", 0.5, 1.0, 0.4001], ["C", 0.6667, 0.3333, 0.4001], ["C", 0.8333, 0.6667, 0.4001], ["C", 0.8333, 0.1667, 0.4001], ["Si", 1.0, 0.5, 0.3607], ["Si", 0.1667, 0.8333, 0.3607], ["Si", 0.0, 0.0, 0.3607], ["Si", 0.1667, 0.3333, 0.3607], ["Si", 0.3333, 0.6667, 0.3607], ["Si", 0.3333, 0.1667, 0.3607], ["Si", 0.5, 0.5, 0.3607], ["Si", 0.6667, 0.8333, 0.3607], ["Si", 0.5, 1.0, 0.3607], ["Si", 0.6667, 0.3333, 0.3607], ["Si", 0.8333, 0.6667, 0.3607], ["Si", 0.8333, 0.1667, 0.3607], ["C", 0.1667, 0.6667, 0.3475], ["C", 0.3333, 0.0, 0.3475], ["C", 0.1667, 0.1667, 0.3475], ["C", 0.3333, 0.5, 0.3475], ["C", 0.5, 0.8333, 0.3475], ["C", 0.5, 0.3333, 0.3475], ["C", 0.6667, 0.6667, 0.3475], ["C", 0.8333, 0.0, 0.3475], ["C", 0.6667, 0.1667, 0.3475], ["C", 0.8333, 0.5, 0.3475], ["C", 0.0, 0.8333, 0.3475], ["C", 0.0, 0.3333, 0.3475], ["H", 0.1667, 0.6667, 0.3253], ["H", 0.3333, 0.0, 0.3253], ["H", 0.1667, 0.1667, 0.3253], ["H", 0.3333, 0.5, 0.3253], ["H", 0.5, 0.8333, 0.3253], ["H", 0.5, 0.3333, 0.3253], ["H", 0.6667, 0.6667, 0.3253], ["H", 0.8333, 0.0, 0.3253], ["H", 0.6667, 0.1667, 0.3253], ["H", 0.8333, 0.5, 0.3253], ["H", 0.0, 0.8333, 0.3253], ["H", 0.0, 0.3333, 0.3253], ["Si", 0.9984, 0.5052, 0.0007], ["Si", 0.1661, 0.8358, 0.0002], ["Si", 0.0045, 0.0005, 0.0003], ["Si", 0.1724, 0.3451, 0.0035], ["Si", 0.3367, 0.6679, 0.0059], ["Si", 0.3302, 0.1725, 0.0001], ["Si", 0.5081, 0.4997, 0.9957], ["Si", 0.6677, 0.8359, 0.9976], ["Si", 0.4957, 0.0067, 0.0009], ["Si", 0.6676, 0.3249, 0.998], ["Si", 0.8332, 0.6681, 0.0002], ["Si", 0.8491, 0.1799, 0.9975], ["C", 0.1692, 0.6694, 0.0131], ["C", 0.328, 0.0027, 0.0136], ["C", 0.1655, 0.1718, 0.014], ["C", 0.3446, 0.506, 0.014], ["C", 0.5016, 0.8384, 0.0119], ["C", 0.5032, 0.3323, 0.0117], ["C", 0.6679, 0.6704, 0.0116], ["C", 0.8365, 0.0041, 0.0105], ["C", 0.6728, 0.1648, 0.0126], ["C", 0.8293, 0.4982, 0.0128], ["C", 0.0005, 0.8333, 0.0139], ["C", 0.0029, 0.3419, 0.0143], ["Si", 0.1668, 0.6669, 0.0531], ["Si", 0.332, 0.001, 0.0526], ["Si", 0.1663, 0.167, 0.0528], ["Si", 0.3362, 0.501, 0.0532], ["Si", 0.501, 0.8346, 0.0526], ["Si", 0.5013, 0.3335, 0.0514], ["Si", 0.6668, 0.667, 0.0515], ["Si", 0.8337, 0.0008, 0.0514], ["Si", 0.6685, 0.1668, 0.0519], ["Si", 0.8314, 0.4987, 0.0522], ["Si", 1.0, 0.8336, 0.0527], ["Si", 0.999, 0.3341, 0.053], ["C", 0.1667, 0.5, 0.0654], ["C", 0.3333, 0.8333, 0.0654], ["C", 0.1667, 1.0, 0.0654], ["C", 0.3333, 0.3333, 0.0654], ["C", 0.5, 0.6667, 0.0654], ["C", 0.5, 0.1667, 0.0654], ["C", 0.6667, 0.5, 0.0654], ["C", 0.8333, 0.8333, 0.0654], ["C", 0.6667, 1.0, 0.0654], ["C", 0.8333, 0.3333, 0.0654], ["C", 0.0, 0.6667, 0.0654], ["C", 0.0, 0.1667, 0.0654], ["Si", 0.1667, 0.5, 0.1048], ["Si", 0.3333, 0.8333, 0.1048], ["Si", 0.1667, 1.0, 0.1048], ["Si", 0.3333, 0.3333, 0.1048], ["Si", 0.5, 0.6667, 0.1048], ["Si", 0.5, 0.1667, 0.1048], ["Si", 0.6667, 0.5, 0.1048], ["Si", 0.8333, 0.8333, 0.1048], ["Si", 0.6667, 1.0, 0.1048], ["Si", 0.8333, 0.3333, 0.1048], ["Si", 0.0, 0.6667, 0.1048], ["Si", 0.0, 0.1667, 0.1048], ["C", 0.1667, 0.6667, 0.1179], ["C", 0.3333, 0.0, 0.1179], ["C", 0.1667, 0.1667, 0.1179], ["C", 0.3333, 0.5, 0.1179], ["C", 0.5, 0.8333, 0.1179], ["C", 0.5, 0.3333, 0.1179], ["C", 0.6667, 0.6667, 0.1179], ["C", 0.8333, 0.0, 0.1179], ["C", 0.6667, 0.1667, 0.1179], ["C", 0.8333, 0.5, 0.1179], ["C", 0.0, 0.8333, 0.1179], ["C", 0.0, 0.3333, 0.1179], ["Si", 0.1667, 0.6667, 0.1572], ["Si", 0.3333, 0.0, 0.1572], ["Si", 0.1667, 0.1667, 0.1572], ["Si", 0.3333, 0.5, 0.1572], ["Si", 0.5, 0.8333, 0.1572], ["Si", 0.5, 0.3333, 0.1572], ["Si", 0.6667, 0.6667, 0.1572], ["Si", 0.8333, 0.0, 0.1572], ["Si", 0.6667, 0.1667, 0.1572], ["Si", 0.8333, 0.5, 0.1572], ["Si", 0.0, 0.8333, 0.1572], ["Si", 0.0, 0.3333, 0.1572], ["C", 1.0, 0.5, 0.1702], ["C", 0.1667, 0.8333, 0.1702], ["C", 0.0, 0.0, 0.1702], ["C", 0.1667, 0.3333, 0.1702], ["C", 0.3333, 0.6667, 0.1702], ["C", 0.3333, 0.1667, 0.1702], ["C", 0.5, 0.5, 0.1702], ["C", 0.6667, 0.8333, 0.1702], ["C", 0.5, 1.0, 0.1702], ["C", 0.6667, 0.3333, 0.1702], ["C", 0.8333, 0.6667, 0.1702], ["C", 0.8333, 0.1667, 0.1702], ["Si", 1.0, 0.5, 0.2096], ["Si", 0.1667, 0.8333, 0.2096], ["Si", 0.0, 0.0, 0.2096], ["Si", 0.1667, 0.3333, 0.2096], ["Si", 0.3333, 0.6667, 0.2096], ["Si", 0.3333, 0.1667, 0.2096], ["Si", 0.5, 0.5, 0.2096], ["Si", 0.6667, 0.8333, 0.2096], ["Si", 0.5, 1.0, 0.2096], ["Si", 0.6667, 0.3333, 0.2096], ["Si", 0.8333, 0.6667, 0.2096], ["Si", 0.8333, 0.1667, 0.2096], ["C", 0.1667, 0.6667, 0.2227], ["C", 0.3333, 0.0, 0.2227], ["C", 0.1667, 0.1667, 0.2227], ["C", 0.3333, 0.5, 0.2227], ["C", 0.5, 0.8333, 0.2227], ["C", 0.5, 0.3333, 0.2227], ["C", 0.6667, 0.6667, 0.2227], ["C", 0.8333, 0.0, 0.2227], ["C", 0.6667, 0.1667, 0.2227], ["C", 0.8333, 0.5, 0.2227], ["C", 0.0, 0.8333, 0.2227], ["C", 0.0, 0.3333, 0.2227], ["H", 0.1667, 0.6667, 0.245], ["H", 0.3333, 0.0, 0.245], ["H", 0.1667, 0.1667, 0.245], ["H", 0.3333, 0.5, 0.245], ["H", 0.5, 0.8333, 0.245], ["H", 0.5, 0.3333, 0.245], ["H", 0.6667, 0.6667, 0.245], ["H", 0.8333, 0.0, 0.245], ["H", 0.6667, 0.1667, 0.245], ["H", 0.8333, 0.5, 0.245], ["H", 0.0, 0.8333, 0.245], ["H", 0.0, 0.3333, 0.245], ["O", 0.424, 0.9582, 0.8673], ["O", 0.1525, 0.6352, 0.6492], ["O", 0.0342, 0.1816, 0.6675], ["O", 0.1875, 0.3666, 0.6033], ["Si", 0.089, 0.691, 0.6251], ["O", 0.9028, 0.2261, 0.9641], ["O", 0.3055, 0.6847, 0.787], ["O", 0.2651, 0.4241, 0.7737], ["Nd", 0.2497, 0.1759, 0.6487], ["O", 0.3077, 0.1577, 0.6041], ["O", 0.5401, 0.5735, 0.8665], ["O", 0.934, 0.3278, 0.695], ["O", 0.6562, 0.8357, 0.9639], ["O", 0.5762, 0.8992, 0.6496], ["Si", 0.1275, 0.2617, 0.8522], ["Si", 0.4409, 0.1209, 0.7924], ["Si", 0.9327, 0.1705, 0.6927], ["Si", 0.5835, 0.2082, 0.625], ["Si", 0.997, 0.6739, 0.9532], ["Si", 0.8868, 0.3189, 0.8443], ["Si", 0.3823, 0.5804, 0.7838], ["O", 0.6246, 0.0169, 0.9329], ["Si", 0.6335, 0.8004, 0.6351], ["O", 0.7658, 0.0584, 0.6847], ["Si", 0.6576, 0.7262, 0.8828], ["O", 0.6644, 0.3026, 0.7021], ["O", 0.3929, 0.719, 0.9434], ["O", 0.1946, 0.7297, 0.8471], ["O", 0.7412, 0.6525, 0.9004], ["O", 0.8896, 0.0742, 0.7737], ["O", 0.2273, 0.8672, 0.7051], ["O", 0.9406, 0.4835, 0.8509], ["O", 0.4668, 0.0195, 0.9684], ["Si", 0.3631, 0.5165, 0.6212], ["O", 0.7119, 0.2098, 0.8475], ["Si", 0.8312, 0.609, 0.7345], ["O", 0.6748, 0.9209, 0.7374], ["O", 0.2735, 0.699, 0.8967], ["O", 0.5279, 0.1971, 0.9208], ["Si", 0.6349, 0.051, 0.6673], ["O", 0.1489, 0.1865, 0.8794], ["O", 0.5157, 0.6673, 0.7615], ["Nd", 0.0077, 0.348, 0.6372], ["O", 0.0881, 0.1621, 0.8247], ["O", 0.9516, 0.7607, 0.7195], ["Si", 0.062, 0.3236, 0.9473], ["O", 0.4269, 0.7208, 0.8529], ["O", 0.6771, 0.5604, 0.7218], ["O", 0.3694, 0.0768, 0.8228], ["O", 0.9538, 0.1193, 0.723], ["O", 0.9877, 0.9648, 0.6064], ["O", 0.4, 0.9702, 0.7749], ["O", 0.1141, 0.4668, 0.9278], ["Si", 0.1175, 0.8674, 0.7275], ["Si", 0.4194, 0.5701, 0.8451], ["O", 0.8558, 0.6739, 0.9664], ["Si", 0.3097, 0.8037, 0.7663], ["O", 0.0951, 0.206, 0.933], ["O", 0.6155, 0.2098, 0.7948], ["O", 0.2657, 0.4232, 0.8481], ["Nd", 0.3414, 0.7582, 0.6824], ["Si", 0.9985, 0.7564, 0.7842], ["O", 0.4433, 0.234, 0.8698], ["O", 0.368, 0.2713, 0.6939], ["O", 0.1858, 0.3866, 0.9712], ["O", 0.4958, 0.2542, 0.6456], ["Nd", 0.4866, 0.3791, 0.9096], ["O", 0.7867, 0.8166, 0.6462], ["O", 0.3042, 0.1787, 0.9665], ["O", 0.2009, 0.982, 0.8662], ["Si", 0.1354, 0.0377, 0.89], ["O", 0.6014, 0.7908, 0.9074], ["Si", 0.3327, 0.783, 0.8673], ["O", 0.9507, 0.7135, 0.8647], ["Si", 0.2861, 0.5907, 0.9194], ["Nd", 0.5468, 0.4871, 0.6828], ["O", 0.7544, 0.8411, 0.86], ["Si", 0.1593, 0.1104, 0.9469], ["Si", 0.0242, 0.6521, 0.8437], ["O", 0.3918, 0.205, 0.7716], ["O", 0.4926, 0.01, 0.685], ["Si", 0.53, 0.7644, 0.7349], ["O", 0.4999, 0.6902, 0.7046], ["O", 0.5108, 0.0571, 0.6058], ["O", 0.5114, 0.4903, 0.9632], ["O", 0.4657, 0.5862, 0.8126], ["O", 0.1446, 0.8124, 0.9662], ["O", 0.674, 0.2867, 0.965], ["O", 0.0254, 0.9967, 0.9665], ["Si", 0.5661, 0.8429, 0.9366], ["O", 0.1703, 0.0284, 0.7364], ["O", 0.0015, 0.7635, 0.6409], ["Si", 0.7049, 0.1581, 0.8143], ["O", 0.6625, 0.8381, 0.6028], ["O", 0.475, 0.4857, 0.6026], ["O", 0.6966, 0.1885, 0.6463], ["O", 0.0198, 0.9103, 0.7907], ["O", 0.681, 0.3397, 0.6036], ["O", 0.0048, 0.5411, 0.6048], ["Si", 0.916, 0.7361, 0.8963], ["Si", 0.3743, 0.076, 0.8573], ["O", 0.2209, 0.07, 0.9197], ["O", 0.9868, 0.6791, 0.9199], ["O", 0.1872, 0.8219, 0.6036], ["O", 0.0008, 0.6702, 0.811], ["O", 0.3847, 0.7907, 0.7372], ["O", 0.1383, 0.7786, 0.7596], ["O", 0.9868, 0.2738, 0.8615], ["O", 0.8515, 0.6507, 0.7674], ["O", 0.7749, 0.2028, 0.7395], ["O", 0.3398, 0.6432, 0.6046], ["Nd", 0.1523, 0.1776, 0.7751], ["O", 0.8662, 0.1873, 0.6043], ["Si", 0.8997, 0.8113, 0.6238], ["Si", 0.811, 0.3325, 0.7167], ["Si", 0.8172, 0.0754, 0.7453], ["O", 0.8183, 0.6772, 0.6023], ["O", 0.9761, 0.9082, 0.8991], ["O", 0.6595, 0.9936, 0.8107], ["Si", 0.5778, 0.1343, 0.9448], ["Nd", 0.8424, 0.9488, 0.8192], ["O", 0.505, 0.6407, 0.6431], ["Nd", 0.4317, 0.1417, 0.7213], ["O", 0.3571, 0.4984, 0.9101], ["O", 0.284, 0.4202, 0.6491], ["O", 0.8885, 0.4929, 0.7304], ["O", 0.9972, 0.5324, 0.9671], ["O", 0.8828, 0.2759, 0.811]]}, "structure_after_r2scan": {"lattice_angstrom": [[9.228, 5.328, 0.0], [-9.228, 5.328, 0.0], [0.0, 0.0, 48.059]], "sites_fractional": [["Si", 0.9996, 0.5065, 0.57], ["Si", 0.1726, 0.8323, 0.5698], ["Si", 0.9981, 0.9941, 0.5717], ["Si", 0.1674, 0.3375, 0.5697], ["Si", 0.3349, 0.6626, 0.5706], ["Si", 0.3271, 0.1644, 0.5711], ["Si", 0.4951, 0.4943, 0.5688], ["Si", 0.6636, 0.8335, 0.5693], ["Si", 0.5016, 0.012, 0.5721], ["Si", 0.6678, 0.334, 0.5698], ["Si", 0.8285, 0.6669, 0.5685], ["Si", 0.8391, 0.1706, 0.5716], ["C", 0.1693, 0.6657, 0.5571], ["C", 0.3332, 0.0013, 0.5574], ["C", 0.1608, 0.1655, 0.5581], ["C", 0.3333, 0.4996, 0.5556], ["C", 0.4974, 0.8378, 0.559], ["C", 0.4987, 0.3299, 0.5572], ["C", 0.662, 0.6655, 0.5565], ["C", 0.8341, 0.9995, 0.5582], ["C", 0.6706, 0.1685, 0.5575], ["C", 0.8321, 0.5018, 0.5571], ["C", 0.0022, 0.8318, 0.5575], ["C", 0.0011, 0.3391, 0.5576], ["Si", 0.1674, 0.666, 0.5178], ["Si", 0.3336, 0.0002, 0.5181], ["Si", 0.165, 0.166, 0.5183], ["Si", 0.333, 0.4999, 0.5172], ["Si", 0.499, 0.8346, 0.5185], ["Si", 0.4994, 0.3321, 0.518], ["Si", 0.6654, 0.6662, 0.5175], ["Si", 0.834, 0.0003, 0.5184], ["Si", 0.6672, 0.1664, 0.5182], ["Si", 0.833, 0.4999, 0.5177], ["Si", 0.0009, 0.8336, 0.518], ["Si", 0.0002, 0.3347, 0.5181], ["C", 0.1667, 0.5, 0.5048], ["C", 0.3333, 0.8333, 0.5048], ["C", 0.1667, 1.0, 0.5048], ["C", 0.3333, 0.3333, 0.5048], ["C", 0.5, 0.6667, 0.5048], ["C", 0.5, 0.1667, 0.5048], ["C", 0.6667, 0.5, 0.5048], ["C", 0.8333, 0.8333, 0.5048], ["C", 0.6667, 1.0, 0.5048], ["C", 0.8333, 0.3333, 0.5048], ["C", 0.0, 0.6667, 0.5048], ["C", 0.0, 0.1667, 0.5048], ["Si", 0.1667, 0.5, 0.4654], ["Si", 0.3333, 0.8333, 0.4654], ["Si", 0.1667, 1.0, 0.4654], ["Si", 0.3333, 0.3333, 0.4654], ["Si", 0.5, 0.6667, 0.4654], ["Si", 0.5, 0.1667, 0.4654], ["Si", 0.6667, 0.5, 0.4654], ["Si", 0.8333, 0.8333, 0.4654], ["Si", 0.6667, 1.0, 0.4654], ["Si", 0.8333, 0.3333, 0.4654], ["Si", 0.0, 0.6667, 0.4654], ["Si", 0.0, 0.1667, 0.4654], ["C", 0.1667, 0.6667, 0.4523], ["C", 0.3333, 0.0, 0.4523], ["C", 0.1667, 0.1667, 0.4523], ["C", 0.3333, 0.5, 0.4523], ["C", 0.5, 0.8333, 0.4523], ["C", 0.5, 0.3333, 0.4523], ["C", 0.6667, 0.6667, 0.4523], ["C", 0.8333, 0.0, 0.4523], ["C", 0.6667, 0.1667, 0.4523], ["C", 0.8333, 0.5, 0.4523], ["C", 0.0, 0.8333, 0.4523], ["C", 0.0, 0.3333, 0.4523], ["Si", 0.1667, 0.6667, 0.413], ["Si", 0.3333, 0.0, 0.413], ["Si", 0.1667, 0.1667, 0.413], ["Si", 0.3333, 0.5, 0.413], ["Si", 0.5, 0.8333, 0.413], ["Si", 0.5, 0.3333, 0.413], ["Si", 0.6667, 0.6667, 0.413], ["Si", 0.8333, 0.0, 0.413], ["Si", 0.6667, 0.1667, 0.413], ["Si", 0.8333, 0.5, 0.413], ["Si", 0.0, 0.8333, 0.413], ["Si", 0.0, 0.3333, 0.413], ["C", 1.0, 0.5, 0.4001], ["C", 0.1667, 0.8333, 0.4001], ["C", 0.0, 0.0, 0.4001], ["C", 0.1667, 0.3333, 0.4001], ["C", 0.3333, 0.6667, 0.4001], ["C", 0.3333, 0.1667, 0.4001], ["C", 0.5, 0.5, 0.4001], ["C", 0.6667, 0.8333, 0.4001], ["C", 0.5, 1.0, 0.4001], ["C", 0.6667, 0.3333, 0.4001], ["C", 0.8333, 0.6667, 0.4001], ["C", 0.8333, 0.1667, 0.4001], ["Si", 1.0, 0.5, 0.3607], ["Si", 0.1667, 0.8333, 0.3607], ["Si", 0.0, 0.0, 0.3607], ["Si", 0.1667, 0.3333, 0.3607], ["Si", 0.3333, 0.6667, 0.3607], ["Si", 0.3333, 0.1667, 0.3607], ["Si", 0.5, 0.5, 0.3607], ["Si", 0.6667, 0.8333, 0.3607], ["Si", 0.5, 1.0, 0.3607], ["Si", 0.6667, 0.3333, 0.3607], ["Si", 0.8333, 0.6667, 0.3607], ["Si", 0.8333, 0.1667, 0.3607], ["C", 0.1667, 0.6667, 0.3475], ["C", 0.3333, 0.0, 0.3475], ["C", 0.1667, 0.1667, 0.3475], ["C", 0.3333, 0.5, 0.3475], ["C", 0.5, 0.8333, 0.3475], ["C", 0.5, 0.3333, 0.3475], ["C", 0.6667, 0.6667, 0.3475], ["C", 0.8333, 0.0, 0.3475], ["C", 0.6667, 0.1667, 0.3475], ["C", 0.8333, 0.5, 0.3475], ["C", 0.0, 0.8333, 0.3475], ["C", 0.0, 0.3333, 0.3475], ["H", 0.1667, 0.6667, 0.3253], ["H", 0.3333, 0.0, 0.3253], ["H", 0.1667, 0.1667, 0.3253], ["H", 0.3333, 0.5, 0.3253], ["H", 0.5, 0.8333, 0.3253], ["H", 0.5, 0.3333, 0.3253], ["H", 0.6667, 0.6667, 0.3253], ["H", 0.8333, 0.0, 0.3253], ["H", 0.6667, 0.1667, 0.3253], ["H", 0.8333, 0.5, 0.3253], ["H", 0.0, 0.8333, 0.3253], ["H", 0.0, 0.3333, 0.3253], ["Si", 0.998, 0.5017, 0.0007], ["Si", 0.1651, 0.8324, 0.0001], ["Si", 0.0026, 0.9973, 0.0005], ["Si", 0.1717, 0.3418, 0.0032], ["Si", 0.3352, 0.6647, 0.0059], ["Si", 0.3292, 0.169, 0.9999], ["Si", 0.5076, 0.4963, 0.9955], ["Si", 0.666, 0.8327, 0.9972], ["Si", 0.4955, 0.0025, 0.001], ["Si", 0.6666, 0.321, 0.9975], ["Si", 0.8328, 0.6653, 1.0], ["Si", 0.849, 0.1764, 0.9973], ["C", 0.1683, 0.6669, 0.0133], ["C", 0.3281, 0.0001, 0.0133], ["C", 0.1648, 0.169, 0.014], ["C", 0.3434, 0.5031, 0.0138], ["C", 0.5007, 0.8349, 0.0121], ["C", 0.5024, 0.3293, 0.0115], ["C", 0.6675, 0.6681, 0.0113], ["C", 0.8349, 0.0009, 0.0104], ["C", 0.6724, 0.1621, 0.0125], ["C", 0.8285, 0.4952, 0.0126], ["C", 0.9998, 0.8309, 0.0139], ["C", 0.0025, 0.3389, 0.0141], ["Si", 0.1666, 0.6665, 0.0531], ["Si", 0.3317, 0.0004, 0.0524], ["Si", 0.1661, 0.1666, 0.0527], ["Si", 0.3362, 0.5007, 0.053], ["Si", 0.5008, 0.8337, 0.0526], ["Si", 0.5012, 0.3329, 0.0512], ["Si", 0.6668, 0.6666, 0.0512], ["Si", 0.8332, 0.0001, 0.0512], ["Si", 0.6685, 0.1663, 0.0518], ["Si", 0.8309, 0.4979, 0.0519], ["Si", 0.9999, 0.8331, 0.0525], ["Si", 0.9989, 0.3337, 0.0528], ["C", 0.1667, 0.5, 0.0654], ["C", 0.3333, 0.8333, 0.0654], ["C", 0.1667, 1.0, 0.0654], ["C", 0.3333, 0.3333, 0.0654], ["C", 0.5, 0.6667, 0.0654], ["C", 0.5, 0.1667, 0.0654], ["C", 0.6667, 0.5, 0.0654], ["C", 0.8333, 0.8333, 0.0654], ["C", 0.6667, 1.0, 0.0654], ["C", 0.8333, 0.3333, 0.0654], ["C", 0.0, 0.6667, 0.0654], ["C", 0.0, 0.1667, 0.0654], ["Si", 0.1667, 0.5, 0.1048], ["Si", 0.3333, 0.8333, 0.1048], ["Si", 0.1667, 1.0, 0.1048], ["Si", 0.3333, 0.3333, 0.1048], ["Si", 0.5, 0.6667, 0.1048], ["Si", 0.5, 0.1667, 0.1048], ["Si", 0.6667, 0.5, 0.1048], ["Si", 0.8333, 0.8333, 0.1048], ["Si", 0.6667, 1.0, 0.1048], ["Si", 0.8333, 0.3333, 0.1048], ["Si", 0.0, 0.6667, 0.1048], ["Si", 0.0, 0.1667, 0.1048], ["C", 0.1667, 0.6667, 0.1179], ["C", 0.3333, 0.0, 0.1179], ["C", 0.1667, 0.1667, 0.1179], ["C", 0.3333, 0.5, 0.1179], ["C", 0.5, 0.8333, 0.1179], ["C", 0.5, 0.3333, 0.1179], ["C", 0.6667, 0.6667, 0.1179], ["C", 0.8333, 0.0, 0.1179], ["C", 0.6667, 0.1667, 0.1179], ["C", 0.8333, 0.5, 0.1179], ["C", 0.0, 0.8333, 0.1179], ["C", 0.0, 0.3333, 0.1179], ["Si", 0.1667, 0.6667, 0.1572], ["Si", 0.3333, 0.0, 0.1572], ["Si", 0.1667, 0.1667, 0.1572], ["Si", 0.3333, 0.5, 0.1572], ["Si", 0.5, 0.8333, 0.1572], ["Si", 0.5, 0.3333, 0.1572], ["Si", 0.6667, 0.6667, 0.1572], ["Si", 0.8333, 0.0, 0.1572], ["Si", 0.6667, 0.1667, 0.1572], ["Si", 0.8333, 0.5, 0.1572], ["Si", 0.0, 0.8333, 0.1572], ["Si", 0.0, 0.3333, 0.1572], ["C", 1.0, 0.5, 0.1702], ["C", 0.1667, 0.8333, 0.1702], ["C", 0.0, 0.0, 0.1702], ["C", 0.1667, 0.3333, 0.1702], ["C", 0.3333, 0.6667, 0.1702], ["C", 0.3333, 0.1667, 0.1702], ["C", 0.5, 0.5, 0.1702], ["C", 0.6667, 0.8333, 0.1702], ["C", 0.5, 1.0, 0.1702], ["C", 0.6667, 0.3333, 0.1702], ["C", 0.8333, 0.6667, 0.1702], ["C", 0.8333, 0.1667, 0.1702], ["Si", 1.0, 0.5, 0.2096], ["Si", 0.1667, 0.8333, 0.2096], ["Si", 0.0, 0.0, 0.2096], ["Si", 0.1667, 0.3333, 0.2096], ["Si", 0.3333, 0.6667, 0.2096], ["Si", 0.3333, 0.1667, 0.2096], ["Si", 0.5, 0.5, 0.2096], ["Si", 0.6667, 0.8333, 0.2096], ["Si", 0.5, 1.0, 0.2096], ["Si", 0.6667, 0.3333, 0.2096], ["Si", 0.8333, 0.6667, 0.2096], ["Si", 0.8333, 0.1667, 0.2096], ["C", 0.1667, 0.6667, 0.2227], ["C", 0.3333, 0.0, 0.2227], ["C", 0.1667, 0.1667, 0.2227], ["C", 0.3333, 0.5, 0.2227], ["C", 0.5, 0.8333, 0.2227], ["C", 0.5, 0.3333, 0.2227], ["C", 0.6667, 0.6667, 0.2227], ["C", 0.8333, 0.0, 0.2227], ["C", 0.6667, 0.1667, 0.2227], ["C", 0.8333, 0.5, 0.2227], ["C", 0.0, 0.8333, 0.2227], ["C", 0.0, 0.3333, 0.2227], ["H", 0.1667, 0.6667, 0.245], ["H", 0.3333, 0.0, 0.245], ["H", 0.1667, 0.1667, 0.245], ["H", 0.3333, 0.5, 0.245], ["H", 0.5, 0.8333, 0.245], ["H", 0.5, 0.3333, 0.245], ["H", 0.6667, 0.6667, 0.245], ["H", 0.8333, 0.0, 0.245], ["H", 0.6667, 0.1667, 0.245], ["H", 0.8333, 0.5, 0.245], ["H", 0.0, 0.8333, 0.245], ["H", 0.0, 0.3333, 0.245], ["O", 0.4298, 0.9414, 0.8632], ["O", 0.1503, 0.6243, 0.6494], ["O", 0.0155, 0.1551, 0.6632], ["O", 0.1842, 0.3629, 0.6039], ["Si", 0.0885, 0.6833, 0.6253], ["O", 0.9055, 0.2194, 0.9638], ["O", 0.2738, 0.6119, 0.7838], ["O", 0.2675, 0.3647, 0.771], ["Nd", 0.2419, 0.1744, 0.6471], ["O", 0.3078, 0.1527, 0.604], ["O", 0.5296, 0.5529, 0.8661], ["O", 0.9271, 0.2933, 0.6955], ["O", 0.6511, 0.8326, 0.9634], ["O", 0.5648, 0.8847, 0.6485], ["Si", 0.1286, 0.2316, 0.8524], ["Si", 0.4365, 0.0711, 0.7921], ["Si", 0.9175, 0.1342, 0.6901], ["Si", 0.5766, 0.2043, 0.6252], ["Si", 0.9958, 0.6663, 0.9532], ["Si", 0.8906, 0.2853, 0.8428], ["Si", 0.3675, 0.5242, 0.7818], ["O", 0.6204, 0.0092, 0.9307], ["Si", 0.6313, 0.7912, 0.6352], ["O", 0.7456, 0.0314, 0.6839], ["Si", 0.6527, 0.7067, 0.8817], ["O", 0.6499, 0.2314, 0.707], ["O", 0.3916, 0.7128, 0.9405], ["O", 0.1915, 0.7189, 0.8436], ["O", 0.734, 0.6286, 0.8991], ["O", 0.9099, 0.0272, 0.7714], ["O", 0.2267, 0.8383, 0.7068], ["O", 0.972, 0.4508, 0.8517], ["O", 0.4695, 0.0093, 0.9682], ["Si", 0.3594, 0.5094, 0.621], ["O", 0.7143, 0.1896, 0.8447], ["Si", 0.8204, 0.5657, 0.7333], ["O", 0.6771, 0.8804, 0.738], ["O", 0.2731, 0.6817, 0.893], ["O", 0.5158, 0.1866, 0.9219], ["Si", 0.6207, 0.0372, 0.6665], ["O", 0.1561, 0.1645, 0.8802], ["O", 0.5014, 0.6228, 0.7603], ["Nd", 0.0044, 0.34, 0.6376], ["O", 0.104, 0.1349, 0.8249], ["O", 0.9473, 0.711, 0.7176], ["Si", 0.0641, 0.316, 0.9466], ["O", 0.4179, 0.6969, 0.8484], ["O", 0.6694, 0.5174, 0.7188], ["O", 0.3703, 0.0751, 0.822], ["O", 0.9432, 0.0657, 0.7177], ["O", 0.9885, 0.9606, 0.6068], ["O", 0.377, 0.8989, 0.7858], ["O", 0.1144, 0.4579, 0.9267], ["Si", 0.1067, 0.8242, 0.7283], ["Si", 0.4079, 0.5426, 0.8439], ["O", 0.8553, 0.6682, 0.9661], ["Si", 0.2952, 0.7539, 0.7684], ["O", 0.0996, 0.1994, 0.9324], ["O", 0.611, 0.1628, 0.7921], ["O", 0.2512, 0.4008, 0.8497], ["Nd", 0.3391, 0.7409, 0.682], ["Si", 0.9833, 0.7086, 0.7849], ["O", 0.4469, 0.2192, 0.8694], ["O", 0.3455, 0.2458, 0.6921], ["O", 0.1862, 0.3815, 0.9706], ["O", 0.491, 0.2532, 0.646], ["Nd", 0.489, 0.3712, 0.9073], ["O", 0.7863, 0.8118, 0.6463], ["O", 0.3009, 0.1698, 0.9664], ["O", 0.2086, 0.9618, 0.8672], ["Si", 0.1357, 0.0118, 0.8903], ["O", 0.6074, 0.7814, 0.9064], ["Si", 0.3311, 0.766, 0.8635], ["O", 0.9384, 0.6637, 0.8642], ["Si", 0.286, 0.5799, 0.9175], ["Nd", 0.5185, 0.4714, 0.6834], ["O", 0.7505, 0.8121, 0.8581], ["Si", 0.1558, 0.0989, 0.947], ["Si", 0.021, 0.6138, 0.8427], ["O", 0.3863, 0.1351, 0.7671], ["O", 0.468, 0.9877, 0.6813], ["Si", 0.5229, 0.7339, 0.7358], ["O", 0.4847, 0.6613, 0.7048], ["O", 0.5069, 0.0536, 0.6058], ["O", 0.5129, 0.4856, 0.963], ["O", 0.4458, 0.5351, 0.8116], ["O", 0.1421, 0.8062, 0.9661], ["O", 0.6734, 0.2781, 0.9646], ["O", 0.0205, 0.9918, 0.9668], ["Si", 0.5656, 0.8357, 0.935], ["O", 0.1471, 0.9817, 0.7373], ["O", 0.0011, 0.7563, 0.6409], ["Si", 0.7108, 0.1287, 0.8122], ["O", 0.6605, 0.829, 0.603], ["O", 0.4699, 0.4778, 0.6024], ["O", 0.6872, 0.1794, 0.6466], ["O", 0.0146, 0.8621, 0.795], ["O", 0.6759, 0.3359, 0.6039], ["O", 0.0023, 0.533, 0.6053], ["Si", 0.9098, 0.7079, 0.8947], ["Si", 0.3786, 0.0623, 0.8564], ["O", 0.2041, 0.0363, 0.9213], ["O", 0.9825, 0.6625, 0.9198], ["O", 0.1865, 0.8146, 0.6038], ["O", 0.9753, 0.6074, 0.8102], ["O", 0.3879, 0.773, 0.7395], ["O", 0.1276, 0.7375, 0.7602], ["O", 0.969, 0.2115, 0.8591], ["O", 0.8408, 0.619, 0.7658], ["O", 0.7993, 0.1678, 0.7426], ["O", 0.3396, 0.6389, 0.6049], ["Nd", 0.1617, 0.125, 0.7774], ["O", 0.8656, 0.1874, 0.6046], ["Si", 0.8997, 0.8063, 0.6241], ["Si", 0.8056, 0.2843, 0.7197], ["Si", 0.8293, 0.0315, 0.7441], ["O", 0.8184, 0.6734, 0.6025], ["O", 0.9713, 0.8805, 0.8951], ["O", 0.6752, 0.9667, 0.8098], ["Si", 0.5746, 0.1252, 0.9445], ["Nd", 0.861, 0.9355, 0.8201], ["O", 0.5053, 0.6289, 0.6433], ["Nd", 0.4061, 0.1081, 0.7177], ["O", 0.3573, 0.4858, 0.9098], ["O", 0.2803, 0.4137, 0.6495], ["O", 0.874, 0.4465, 0.7322], ["O", 0.9976, 0.5261, 0.9669], ["O", 0.8886, 0.2476, 0.8092]]}, "definitions": "The barrier for holes is the channel's valence edge less the insulator's, and that for electrons is the insulator's conduction edge less the channel's. By our own rule, the glass's valence edge passes over one filled level for every 20 anions, which in oxides usually puts it 0.2 to 0.7 eV under the highest, and with nitrogen can put it further. Its conduction edge passes over up to as many empty levels that are spread over fewer than ten atoms.", "run_times": ["r²SCAN and HSE06 on the channel's crystal in our DFT code (8 atoms): 8 s on 16 vCPUs (Intel Xeon).", "melt, quench and vibrations of the glass with PET-MAD, 6 runs (116 atoms): 2,160 to 2,812 s each on 4 vCPUs (AMD EPYC).", "r²SCAN relaxation of the glass in our DFT code, 6 runs (116 atoms): 204 to 504 s each on 16 vCPUs (AMD EPYC, Intel Xeon).", "levels of the glass in our DFT code, once with HSE06 and twice with dielectric-dependent PBE0, 6 runs (116 atoms): 212 to 333 s each on 16 vCPUs (AMD EPYC).", "melt and quench of the insulator on the channel with PET-MAD, 10 runs (296 atoms): 753 to 2,595 s each on 16 vCPUs (AMD EPYC, Intel Xeon).", "r²SCAN relaxation of the stack in our DFT code, 10 runs (392 atoms): 276 to 676 s each on 16 vCPUs (AMD EPYC, Intel Xeon)."]}